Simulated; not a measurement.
{"material": "amorphous La₆₄Al₂₇Zr₉ oxide", "family": "amorphous high-κ oxides", "design": {"base": "La", "second": "Zr", "second_percent": 9, "third": "Al", "third_percent": 27, "fourth": null, "fourth_percent": 0, "nitrogen": 0}, "nominal_atomic_percent": {"Al": 10.61, "La": 25.15, "O": 60.71, "Zr": 3.54}, "method": "One cell of this glass, which learned potentials quenched from the melt and DFT then relaxed. One cell's values scatter about the glass's. Springs kept the hot anions from pairing. So fast a quench leaves more disorder than a real glass has, and the composition may really crystallise or unmix. VASP then calculated the cells in r²SCAN+rVV10 at one k-point, without spin. A cell counts as relaxed if no force is over 0.15 eV/Å. A learned potential proposes how the ions follow a strain or a field, and directions in which it slides are pinned. That can leave one cell's modulus a fifth too high. The moduli are Voigt's averages, an upper bound. Neighbours are counted within 1.32 times the cation's usual distance to its three nearest anions, and their means are over the cations. The mean bond length averages each kind of bond's median. The formation energy is from the elements' crystals and molecules, whose runs had their own cutoff and k-meshes, with no correction. The electrons' responses are plain r²SCAN's. The spectrum is of independent electrons on a finer mesh, with the empty bands raised by HSE06's shift. Tauc's line is fitted where α is 30,000 to 200,000 per cm, and no gap is given where it ends well below the cells' lowest transitions. The index is at 633 nm, from ε∞ in a finite field, with that spectrum's dispersion.", "check_against_measurements": {"summary": "Against measurements on dense films and bulk glasses of oxides and oxynitrides, this method's mean error, and its root-mean-square error in a change, were: density 1% low and 5% (45 cases); Young's modulus 18% low and 21% (29 cases); index 1% high and 3% (34 cases); dielectric constant κ 3% low and 37% (76 cases); Tauc gap 13% low and 23% (31 cases, and 1 with no value). Over amorphous materials of all sorts, they were 1% high and 2% for 50 bond lengths, and 1% high and 13% for 53 coordination numbers. No formation energy or thermal conductivity was compared.", "properties": {"density": {"bar": "met", "least_change_taken_as_resolved": "12%"}, "Young's modulus": {"bar": "missed, with an error in a change of 21% (23% among films), against a bar of 11% and 64% for predicting no change", "least_change_taken_as_resolved": "26%"}, "refractive index": {"bar": "missed, with an error in a change of 4.1% among films, against a bar of 3.5% and 19% for predicting no change", "least_change_taken_as_resolved": "7%"}, "dielectric constant κ": {"bar": "missed, with an error in a change of 37% (45% among films), against a bar of 15% and 90% for predicting no change", "least_change_taken_as_resolved": "57%"}, "Tauc gap": {"bar": "missed, with an error in a change of 23%, against a bar of 9% and 39% for predicting no change", "least_change_taken_as_resolved": "26%"}, "mean bond length": {"bar": "missed, with an error in a change of 2.7% among films, against a bar of 2% and 22% for predicting no change", "least_change_taken_as_resolved": "4%"}, "mean coordination number": {"bar": "missed, with an error in a change of 13% (15% among films), against a bar of 10% and 69% for predicting no change", "least_change_taken_as_resolved": "17%"}}}, "known_limit": "In the comparison with measurements, five of nine films with much La or Zr had a calculated κ of 1.6 to 1.8 times the measured one, though two of LaLuO₃ had a third too little. So a rise in κ that comes from adding either may not be real.", "atoms_in_the_cell": {"Al": 10, "La": 26, "O": 62, "Zr": 4}, "density_g_per_cm3": 5.639, "youngs_modulus_gpa": 96.896, "mean_coordination": 6.1, "mean_bond_length_angstrom": 2.319, "formation_energy_ev_per_atom": -3.614, "static_dielectric_constant": 20.82, "refractive_index": 2.008, "tauc_gap_ev": 5.325, "bulk_modulus_gpa": 94.401, "shear_modulus_gpa": 36.456, "electronic_dielectric_constant": 3.916, "hse06_gap_between_levels_at_gamma_ev": 5.222, "failures": [], "structure_from_the_learned_potential": {"cubic_cell_side_angstrom": 11.574, "positions_angstrom": {"Al": [[0.352, 1.126, 4.417], [9.586, 10.954, 8.61], [3.809, 7.579, 3.629], [10.59, 4.313, 4.231], [7.761, 4.483, 5.334], [8.414, 2.714, 11.041], [10.949, 3.321, 1.14], [7.077, 2.965, 8.232], [5.485, 4.708, 3.15], [1.414, 1.431, 1.581]], "La": [[6.759, 7.526, 4.657], [7.986, 2.13, 2.738], [9.573, 6.75, 6.93], [6.569, 11.307, 9.899], [9.397, 1.774, 6.317], [9.312, 8.628, 10.492], [8.876, 6.066, 2.111], [3.775, 9.491, 6.545], [10.46, 11.229, 0.835], [6.225, 7.676, 8.772], [2.085, 4.582, 10.657], [4.007, 2.318, 8.683], [2.22, 4.931, 2.851], [0.172, 9.921, 6.756], [4.666, 1.383, 0.764], [11.194, 2.083, 9.663], [0.843, 7.789, 0.717], [1.972, 10.21, 3.127], [5.997, 4.636, 11.235], [1.106, 4.137, 6.946], [6.278, 10.618, 2.96], [4.552, 8.528, 0.478], [3.946, 1.753, 4.533], [4.328, 5.467, 6.604], [2.069, 10.571, 10.364], [9.544, 9.794, 3.87]], "O": [[2.227, 5.609, 5.344], [4.922, 11.282, 5.259], [1.735, 9.029, 5.239], [8.57, 11.417, 2.343], [8.518, 5.942, 4.643], [7.014, 9.137, 10.325], [7.1, 6.854, 6.815], [7.671, 0.999, 5.054], [6.066, 4.638, 4.832], [0.903, 0.874, 11.555], [2.472, 9.707, 0.943], [8.336, 11.51, 7.563], [3.481, 3.205, 6.464], [4.164, 0.376, 10.054], [6.933, 2.147, 0.187], [2.323, 5.942, 0.845], [8.563, 4.481, 11.182], [10.7, 0.071, 5.157], [3.976, 7.544, 7.901], [8.969, 3.392, 4.601], [1.637, 2.67, 8.933], [10.954, 5.251, 5.782], [9.113, 11.132, 10.292], [7.353, 9.758, 5.13], [0.507, 6.514, 9.992], [2.919, 0.895, 2.245], [4.429, 9.063, 2.929], [10.016, 3.923, 2.45], [0.214, 0.735, 2.676], [0.671, 7.268, 7.13], [1.078, 3.134, 1.645], [11.369, 4.063, 11.202], [2.098, 7.445, 3.235], [1.998, 9.553, 8.162], [6.14, 1.48, 7.762], [10.121, 6.835, 0.298], [10.971, 0.356, 8.121], [11.485, 9.601, 10.998], [5.458, 6.729, 10.828], [11.505, 5.777, 3.417], [10.727, 4.247, 8.573], [8.378, 2.356, 9.321], [9.927, 9.263, 8.237], [11.344, 9.472, 2.357], [6.879, 4.575, 2.097], [2.604, 5.364, 8.429], [7.896, 3.766, 6.922], [2.699, 8.22, 10.452], [5.821, 4.023, 8.869], [4.428, 7.566, 5.267], [8.892, 6.709, 9.229], [9.812, 2.084, 0.427], [4.173, 3.568, 2.952], [0.035, 2.831, 4.806], [5.818, 1.26, 2.849], [4.037, 3.29, 10.995], [4.708, 6.272, 2.879], [8.037, 8.206, 2.736], [10.575, 8.233, 5.295], [5.8, 10.03, 7.809], [5.576, 10.699, 0.685], [1.921, 0.527, 4.924]], "Zr": [[10.226, 5.453, 10.153], [2.025, 7.388, 8.697], [0.764, 7.065, 4.968], [6.688, 11.318, 6.368]]}}, "structure_relaxed_by_dft": {"cubic_cell_side_angstrom": 11.554, "positions_angstrom": {"Al": [[0.358, 1.121, 4.42], [9.575, 10.947, 8.598], [3.784, 7.562, 3.632], [10.575, 4.298, 4.222], [7.747, 4.48, 5.333], [8.388, 2.69, 11.009], [10.918, 3.312, 1.147], [7.076, 2.97, 8.218], [5.468, 4.692, 3.145], [1.411, 1.442, 1.591]], "La": [[6.743, 7.501, 4.644], [7.98, 2.131, 2.74], [9.565, 6.724, 6.922], [6.555, 11.291, 9.875], [9.391, 1.78, 6.322], [9.294, 8.622, 10.469], [8.87, 6.065, 2.116], [3.778, 9.47, 6.532], [10.447, 11.214, 0.83], [6.231, 7.652, 8.752], [2.069, 4.575, 10.639], [4.0, 2.335, 8.678], [2.22, 4.936, 2.822], [0.178, 9.904, 6.743], [4.646, 1.382, 0.773], [11.166, 2.086, 9.647], [0.839, 7.779, 0.713], [1.96, 10.196, 3.117], [5.98, 4.625, 11.226], [1.115, 4.132, 6.936], [6.269, 10.582, 2.918], [4.521, 8.481, 0.486], [3.936, 1.747, 4.535], [4.343, 5.452, 6.599], [2.063, 10.575, 10.349], [9.511, 9.798, 3.884]], "O": [[2.243, 5.597, 5.305], [4.904, 11.27, 5.276], [1.747, 8.996, 5.229], [8.563, 11.393, 2.332], [8.517, 5.925, 4.62], [7.019, 9.127, 10.301], [7.059, 6.763, 6.795], [7.683, 0.986, 5.039], [6.053, 4.613, 4.825], [0.905, 0.894, 11.539], [2.446, 9.708, 0.939], [8.321, 11.493, 7.555], [3.475, 3.192, 6.448], [4.144, 0.391, 10.029], [6.886, 2.124, 0.126], [2.378, 5.957, 0.82], [8.537, 4.46, 11.145], [10.696, 0.059, 5.159], [3.976, 7.519, 7.896], [8.957, 3.388, 4.608], [1.633, 2.654, 8.905], [10.95, 5.254, 5.752], [9.106, 11.136, 10.279], [7.33, 9.724, 5.124], [0.508, 6.51, 9.975], [2.91, 0.898, 2.263], [4.393, 9.052, 2.941], [9.984, 3.902, 2.461], [0.205, 0.751, 2.679], [0.673, 7.245, 7.119], [1.068, 3.143, 1.653], [11.336, 4.062, 11.194], [2.077, 7.434, 3.209], [2.002, 9.555, 8.151], [6.135, 1.491, 7.745], [10.094, 6.83, 0.297], [10.965, 0.359, 8.111], [11.466, 9.595, 10.972], [5.484, 6.731, 10.833], [11.484, 5.755, 3.388], [10.715, 4.254, 8.555], [8.394, 2.344, 9.284], [9.909, 9.253, 8.217], [11.294, 9.462, 2.36], [6.868, 4.546, 2.099], [2.609, 5.346, 8.424], [7.909, 3.768, 6.917], [2.705, 8.219, 10.43], [5.823, 4.03, 8.858], [4.424, 7.546, 5.26], [8.873, 6.705, 9.208], [9.779, 2.081, 0.433], [4.152, 3.557, 2.945], [0.035, 2.824, 4.821], [5.827, 1.259, 2.841], [4.021, 3.298, 10.989], [4.699, 6.261, 2.885], [7.986, 8.187, 2.713], [10.551, 8.217, 5.279], [5.792, 10.007, 7.798], [5.547, 10.664, 0.677], [1.923, 0.517, 4.924]], "Zr": [[10.196, 5.445, 10.141], [2.022, 7.377, 8.686], [0.755, 7.044, 4.949], [6.682, 11.299, 6.35]]}}, "run_times": ["melt and quench on the learned potential PET-MAD-S 1.6 (with VASP's single points, to correct its pressure), 6 runs (97 to 102 atoms): 6,599 to 7,079 s each on 4 vCPUs (AMD EPYC).", "r²SCAN+rVV10 relaxation in VASP, 6 runs (97 to 102 atoms): 670 to 790 s each on 16 vCPUs (AMD EPYC).", "r²SCAN response to a field in VASP, 4 runs (97 to 102 atoms): 2,061 to 4,065 s each on 16 vCPUs (AMD EPYC, Intel Xeon).", "r²SCAN+rVV10 force constants in VASP, 4 runs (97 to 102 atoms): 757 to 1,688 s each on 16 vCPUs (AMD EPYC, Intel Xeon).", "r²SCAN+rVV10 elastic constants in VASP, 6 runs (97 to 102 atoms): 1,717 to 3,585 s each on 16 vCPUs (AMD EPYC).", "HSE06 levels in VASP, 4 runs (97 to 102 atoms): 372 to 579 s each on 16 vCPUs (AMD EPYC, Intel Xeon).", "r²SCAN optical spectrum in VASP, 4 runs (97 to 102 atoms): 1,369 to 2,041 s each on 16 vCPUs (AMD EPYC)."]}